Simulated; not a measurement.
{"property": "formation energy and charge levels of a defect in a 2D semiconductor or insulator", "host": "monolayer PtSe₂ (1T)", "formula": "PtSe2", "defect": "an adatom of Pt", "symbol": "Pt_ad", "series": ["Adatoms on monolayer PtSe₂, with what is put in changing", "Monolayers with Pt as an adatom, with the host changing"], "method": "Plane-wave PAW DFT in our DFT code, on a free-standing monolayer that repeats only in its plane, with no symmetry and no vibrations. r²SCAN+rVV10 made 141 rough relaxations in a cell of 36 sites at one k-point, from different sites, remade bonds, random moves and net spins, and from the lowest neutral shapes among 120 relaxations in the learned potential PET-MAD and in another. r²SCAN+rVV10 relaxed the lowest few at each charge in the main cell of 75 sites at Γ, and HSE06, which has no dispersion here, relaxed the lowest few of those, and each charge's shape at the next. r²SCAN+rVV10 also tried HSE06's lowest. rev-vdW-DF2 relaxed only r²SCAN+rVV10's lowest, or failing that HSE06's. Each of these three functionals has its own lattice, which is held. Forces were brought under 0.025 eV/Å. The charges from −2 to +2 were tried. The screened hybrid is a single point on HSE06's structure. It is r²SCAN with a share of exact exchange that follows the sheet's calculated screening, from 6% at short range to 100% at long range. Spin–orbit coupling is only in the values that name it, which are single points with any moment along the normal. Each listed charge's lowest state in the main cell was tested by our DFT code's search for lower electronic states. A charged cell is corrected to a lone defect by our own form of the dielectric-slab correction (after Komsa and others, Phys. Rev. X 4, 031044), with r²SCAN+rVV10's static polarisabilities and the far atoms' potentials.", "lab_check_and_known_error": "This kind missed its lab check for levels, sites and ionisation energies, and passed it for the type of doping. The levels were measured by tunnelling in Mo and W dichalcogenides on substrates, while these sheets are free, and are themselves uncertain by 0.1 to 0.35 eV. With spin–orbit shifts added, HSE06's one-electron levels missed 21 measured depths by 0.30 eV on average (14% of the gap, against a mark of 10%), mostly by being shallower, and ordered 87% of clearly different pairs rightly. Its charge transition levels missed 12 by 0.29 eV (15%), the screened hybrid's by 0.27 (14%), and both ordered only 55% rightly. HSE06 had the measured type of doping in 24 of 26 cases, and the site, shape or spin in 10 of 14, some of them measured on thicker crystals, and two hosts' ionisation energies missed by 3% on average. Before doubtful measurements were set aside those were 25 of 29, 10 of 15 and, for three hosts, 6%. No formation energy was checked against a measurement. In r²SCAN+rVV10, and mostly in Mo and W dichalcogenides, a cell about twice as large moved formation energies and levels by 0.02 eV on average (under 1% of the mean energy or gap), though a shallow carrier's can move by 0.2. In that functional VASP repeated 49 formation energies to 0.02 eV on average (0.7% of their mean size), and 99 levels to under 0.01 eV (0.3% of the gap). In 59 cases from across this kind, a search with three times the starts found an HSE06 state that was over 0.1 eV lower (4% of a typical gap) at 10 of 195 charges, by up to 0.85 eV, though at none in a Mo or W dichalcogenide.", "definitions": "A defect counts as named while its guests stay near their sites and no other atom leaves its own by most of a bond. Other defects of the same atoms, such as swaps, weren't searched in full. Charge transition levels are thermodynamic, between the lowest shapes and spins found at each charge, and include the weakly screened energy of charging a sheet in vacuum. Of the band gaps, only the screened hybrid's and G₀W₀'s have that energy too, so a level just beyond another method's edge (a negative depth) can be inside a free sheet's gap. The screened hybrid's depths can be a few tenths of an eV too large, as its gap is mostly wider than G₀W₀'s and lacks spin–orbit coupling. A substrate or a dielectric would narrow the gap, and make donors and acceptors shallower. A carrier spreads over the cell if its mean weight on the outer half of the atoms is over 60% of that on all. A charge that is only such a carrier isn't counted, and a method that doesn't hold a charge has no value for its levels. A defect that is positive at mid-gap acts as a donor, and one that is negative as an acceptor, while a neutral one may still be a deep trap. There two charges are given where a level lies within 0.1 eV, and a neutral defect's spread carrier counts as given up. The screening length is 2π times the in-plane polarisability. One-electron levels are Kohn–Sham eigenvalues above that method's valence band, aligned by the far atoms with no charge correction. They're among the ten bands on either side of the last filled one, less those that spread over the cell. Without spin or spin–orbit coupling each holds two electrons. HSE06's solid reservoirs have r²SCAN+rVV10's cells, which are scaled to its own minimum unless they hold layers, chains or molecules. In a limit that is rich in one of the host's elements, the monolayer sets the other's, and no further compound is considered. A method in which the monolayer is unstable against its elements has no such limits. Heights count from the bent sheet, and nearest atoms are in Å from the defect's middle, with z along the normal. Moments are Hirshfeld's. A small v is a vacancy.", "notes": ["HSE06 suits metals poorly, so its formation energies that rest on metallic Pt are less sure, though the levels don't rest on that. In HSE06, r²SCAN+rVV10 and rev-vdW-DF2 that metal has a cohesion of about 4.9, 6.1 and 5.9 eV an atom.", "Pt_ad(-1) is counted, in r²SCAN+rVV10 and the runs that start from it, with another shape. There: One Pt lies 0.71 Å beyond the sheet's outer plane of atoms, in a hollow, with 2 Se at 2.35 and 2.37 Å and 1 Pt at 2.54 Å. Of the host's atoms, these have drawn apart: Pt–Se from 2.51 to 3.31 Å and Pt–Se from 2.51 to 3.46 Å.", "In HSE06 the level to the charge +2 lies well inside the valence band, and isn't listed.", "In HSE06 the level to the charge -2 lies well inside the conduction band, and isn't listed."], "host_values": {"lattice_constants_Å": {"HSE06": [3.692], "r²SCAN+rVV10": [3.684], "rev-vdW-DF2": [3.719]}, "bonds_in_HSE06_Å": {"Pt–Se": [2.5]}, "band_gap_eV": {"HSE06": 1.98, "screened hybrid": 2.47, "r²SCAN+rVV10": 1.57, "rev-vdW-DF2": 1.3, "r²SCAN+rVV10 with spin–orbit coupling": 1.4, "G₀W₀ from r²SCAN, on HSE06's structure": 2.35}, "valence_band_from_the_vacuum_eV": {"HSE06": -6.13, "screened hybrid": -6.44, "r²SCAN+rVV10": -5.95, "rev-vdW-DF2": -5.86, "r²SCAN+rVV10 with spin–orbit coupling": -5.75}, "static_screening_length_in_r²SCAN+rVV10_Å": 45.9, "formation_energy_eV_per_formula_unit": {"HSE06": -1.55, "r²SCAN+rVV10": -1.06, "rev-vdW-DF2": -0.88}}, "formation_energy_when_neutral_eV": {"from fcc Pt": {"HSE06": 2.19, "r²SCAN+rVV10": 2.54, "rev-vdW-DF2": 2.32}, "Pt-rich": {"HSE06": 2.19, "r²SCAN+rVV10": 2.54, "rev-vdW-DF2": 2.32}, "Se-rich": {"HSE06": 3.74, "r²SCAN+rVV10": 3.6, "rev-vdW-DF2": 3.19}}, "energy_released_as_the_free_neutral_atom_joins_the_sheet_eV": {"HSE06": 2.67, "r²SCAN+rVV10": 3.57, "rev-vdW-DF2": 3.59}, "charge_with_the_Fermi_level_at_mid_gap": {"HSE06": "0", "screened hybrid": "0", "r²SCAN+rVV10": "0", "rev-vdW-DF2": "0"}, "charges_stable_within_the_gap": {"HSE06": [1, 0, -1], "screened hybrid": [1, 0, -1]}, "charge_transition_levels": [{"transition": "(+1/0)", "from_the_vacuum_eV": {"HSE06": -5.85, "screened hybrid": -5.77, "r²SCAN+rVV10": -5.7, "rev-vdW-DF2": -5.75, "r²SCAN+rVV10 with spin–orbit coupling": -5.67}, "above_the_valence_band_eV": {"HSE06": 0.29, "screened hybrid": 0.67, "r²SCAN+rVV10": 0.25, "rev-vdW-DF2": 0.11, "r²SCAN+rVV10 with spin–orbit coupling": 0.08}, "below_the_conduction_band_eV": {"HSE06": 1.69, "screened hybrid": 1.8, "r²SCAN+rVV10": 1.32, "rev-vdW-DF2": 1.19, "r²SCAN+rVV10 with spin–orbit coupling": 1.32}}, {"transition": "(0/-1)", "caution": "Some of these results are doubtful; see the notes after them.", "from_the_vacuum_eV": {"HSE06": -4.34, "screened hybrid": -4.39, "r²SCAN+rVV10": -4.44, "rev-vdW-DF2": -4.47, "r²SCAN+rVV10 with spin–orbit coupling": -4.45}, "above_the_valence_band_eV": {"HSE06": 1.79, "screened hybrid": 2.05, "r²SCAN+rVV10": 1.51, "rev-vdW-DF2": 1.39, "r²SCAN+rVV10 with spin–orbit coupling": 1.3}, "below_the_conduction_band_eV": {"HSE06": 0.19, "screened hybrid": 0.42, "r²SCAN+rVV10": 0.06, "rev-vdW-DF2": -0.09, "r²SCAN+rVV10 with spin–orbit coupling": 0.09}, "notes_on_the_results": {"caution": ["At the charge -1, r²SCAN+rVV10 has another shape or spin than HSE06, and rev-vdW-DF2 starts from that."]}}], "agreement_of_the_methods": "HSE06, r²SCAN+rVV10 and rev-vdW-DF2 agree on the sign of the formation energy from the elements, and span 0.35 eV, or 14% of the largest. HSE06, screened hybrid, r²SCAN+rVV10 and rev-vdW-DF2 agree on its charge at mid-gap. From the vacuum, the 4 functionals' (+1/0) levels span 0.15 eV, or 8% of HSE06's gap. From the vacuum, the 4 functionals' (0/-1) levels span 0.13 eV, or 7% of HSE06's gap.", "states": [{"charge": 1, "method": "HSE06", "net_spin_μB": 1, "structure": "One Se lies 1.00 Å outwards and 0.91 Å sideways from a site of Se, with 2 Pt at 2.24 and 2.49 Å. From it, that site's other neighbours are 2 Pt at 3.59 and 3.63 Å. One Pt lies 0.59 Å outwards and 1.29 Å sideways from a site of Se, with 3 Se at 2.24, 2.72 and 2.75 Å and 2 Pt at 2.63 Å. The sheet bends by 0.2 Å across the cell.", "largest_moments_μB": ["Se 0.50", "Pt 0.26"], "Bader_charges_e": ["Se +0.09", "Pt -0.03"], "one_electron_levels_in_the_gap_eV": {"HSE06": ["1.47: up, empty, 57% on Se, 42% on Pt", "1.71: up, empty, 52% on Se, 48% on Pt", "1.83: up, empty, 50% on Pt, 50% on Se", "1.20: down, empty, 67% on Se, 33% on Pt", "1.53: down, empty, 58% on Se, 42% on Pt", "1.76: down, empty, 53% on Se, 47% on Pt", "1.84: down, empty, 50% on Pt, 50% on Se"], "r²SCAN+rVV10 with spin–orbit coupling": ["0.09: filled", "0.61: empty", "0.87: empty", "0.91: empty", "1.09: empty", "1.12: empty", "1.22 (×2): empty"]}, "charge_correction_eV": 0.75, "nearest_atoms": ["Se 0.91 0.50 2.45", "Pt -1.01 -0.57 2.01", "Pt 2.02 1.17 0.33", "Pt 0.03 -2.12 0.15", "Pt -1.83 1.10 0.14", "Se -3.63 -0.05 1.44", "Se -1.86 -3.12 1.43", "Se 0.12 2.11 -1.00", "Se 1.88 -0.94 -1.00", "Se 3.95 0.08 1.46", "Se 2.04 3.39 1.46", "Se -1.75 -1.00 -1.21", "Pt -3.64 -2.10 0.01", "Se 1.92 -3.14 1.44", "Se -1.77 3.24 1.44"], "next_states_found": [{"higher_by_eV": {"HSE06": 0.13}, "net_spin_μB": 1, "structure": "One Pt lies 1.16 Å beyond the sheet's outer plane of atoms, with 2 Se at 2.30 and 2.44 Å and 1 Pt at 2.63 Å. Of the host's atoms, these have drawn apart: Pt–Se from 2.50 to 3.37 Å. The sheet bends by 0.1 Å across the cell."}]}, {"charge": 0, "method": "HSE06", "net_spin_μB": 0, "structure": "One Pt lies 1.02 Å beyond the sheet's outer plane of atoms, with 2 Se at 2.28 and 2.50 Å and 1 Pt at 2.56 Å. Of the host's atoms, these have drawn apart: Pt–Se from 2.50 to 3.54 Å. The sheet bends by 0.2 Å across the cell.", "Bader_charges_e": ["Pt -0.11"], "one_electron_levels_in_the_gap_eV": {"HSE06": ["0.13: filled, 72% on Se, 28% on Pt", "0.24: filled, 66% on Se, 34% on Pt", "1.70: empty, 54% on Se, 46% on Pt"], "r²SCAN+rVV10 with spin–orbit coupling": ["0.02 (×2): filled", "0.18 (×2): filled", "1.08 (×2): empty", "1.34 (×2): empty"]}, "nearest_atoms": ["Pt 0.00 0.00 2.43", "Se 2.14 -0.57 1.89", "Se -2.29 -0.19 1.44", "Pt -0.52 0.94 0.11", "Se -0.45 3.07 1.37", "Se -0.34 -3.41 1.44", "Pt 1.57 -2.36 0.21", "Se -0.29 -1.23 -1.06"], "next_states_found": [{"higher_by_eV": {"HSE06": 0.27}, "net_spin_μB": 0, "structure": "One Se lies 0.98 Å outwards and 1.04 Å sideways from a site of Se, with 2 Pt at 2.28 and 2.52 Å. From it, that site's other neighbours are 2 Pt at 3.34 and 3.93 Å. One Pt lies 0.59 Å outwards and 1.22 Å sideways from a site of Se, with 3 Se at 2.28, 2.61 and 3.06 Å and 2 Pt at 2.55 and 2.70 Å. The sheet bends by 0.2 Å across the cell."}]}, {"charge": -1, "method": "HSE06", "net_spin_μB": 1, "structure": "One Se lies 0.51 Å outwards and 0.86 Å sideways from a site of Se, with 3 Pt at 2.30, 2.53 and 2.55 Å. From it, that site's other neighbours are 1 Pt at 3.65 Å. One Pt lies 0.94 Å beyond the sheet's outer plane of atoms, with 2 Se at 2.30 and 2.41 Å and 1 Pt at 2.56 Å. The sheet bends by 0.2 Å across the cell.", "largest_moments_μB": ["Pt 0.32", "Se 0.28"], "Bader_charges_e": ["Se -0.09", "Pt -0.16"], "one_electron_levels_in_the_gap_eV": {"HSE06": ["0.17: up, filled, 62% on Se, 38% on Pt", "0.27: up, filled, 66% on Se, 34% on Pt", "0.19: down, filled, 61% on Se, 39% on Pt", "0.35: down, filled, 63% on Se, 37% on Pt"], "r²SCAN+rVV10 with spin–orbit coupling": ["0.07 (×2): filled", "0.22 (×2): filled", "0.39 (×2): filled", "0.68: filled", "1.24: empty"]}, "charge_correction_eV": 0.74, "nearest_atoms": ["Se 0.71 -0.88 1.99", "Pt -0.71 0.88 2.42", "Pt 0.03 -2.60 0.27", "Se -1.83 2.87 1.64", "Pt 1.90 0.57 0.27", "Pt -2.01 0.80 0.22", "Se -1.78 -1.39 -0.95", "Se -0.02 1.63 -0.97", "Se 1.92 -3.75 1.43", "Se 3.83 -0.48 1.42", "Se 1.82 -1.52 -1.08", "Se 1.87 2.75 1.51", "Se -3.85 -0.36 1.43", "Se -1.88 -3.65 1.49", "Pt 0.00 3.82 0.21"], "next_states_found": [{"higher_by_eV": {"HSE06": 0.0}, "net_spin_μB": 1, "structure": "One Pt lies 0.73 Å beyond the sheet's outer plane of atoms, in a hollow, with 2 Se at 2.34 and 2.39 Å and 1 Pt at 2.54 Å. Of the host's atoms, these have drawn apart: Pt–Se from 2.50 to 3.22 Å and Pt–Se from 2.50 to 3.49 Å. The sheet bends by 0.1 Å across the cell."}]}], "lowest_neutral_shapes_of_the_search": [{"method": "r²SCAN+rVV10, roughly, in the small cell", "above_the_lowest_eV": 0.0, "net_spin_μB": 0, "structure": "One Pt lies 1.02 Å beyond the sheet's outer plane of atoms, with 2 Se at 2.27 and 2.48 Å and 1 Pt at 2.56 Å. Of the host's atoms, these have drawn apart: Pt–Se from 2.51 to 3.53 Å."}, {"method": "r²SCAN+rVV10, roughly, in the small cell", "above_the_lowest_eV": 0.39, "net_spin_μB": 0, "structure": "One Pt lies 1.36 Å beyond the sheet's outer plane of atoms, in line with a site of Pt along the normal, with 3 Se at 2.45 and 2.47 (×2) Å and 1 Pt at 2.83 Å."}, {"method": "r²SCAN+rVV10, roughly, in the small cell", "above_the_lowest_eV": 0.43, "net_spin_μB": 0, "structure": "One Pt lies 1.59 Å beyond the sheet's outer plane of atoms, bridging two atoms, with 2 Se at 2.35 Å and 1 Pt at 3.15 Å."}, {"method": "r²SCAN+rVV10, roughly, in the small cell", "above_the_lowest_eV": 0.45, "net_spin_μB": 0, "structure": "One Pt lies 1.50 Å beyond the sheet's outer plane of atoms, in line with a site of Se on the sheet's far side along the normal, with 3 Se at 2.48 (×2) and 2.51 Å."}], "run_times": ["r²SCAN+rVV10 single point in our DFT code (36 atoms): 16 s on 4 vCPUs (AMD EPYC).", "r²SCAN+rVV10 rough relaxations of the search, up to eight in turn, in our DFT code, 24 runs (37 atoms): 58 to 1,844 s each on 4 vCPUs (AMD EPYC, Intel Xeon).", "relaxations with a learned potential, and not DFT (37 atoms): 9 s on one shared H100.", "relaxations with the learned potential PET-MAD, and not DFT (37 atoms): 47 s on 16 vCPUs (Intel Xeon).", "r²SCAN+rVV10 single point in our DFT code, 7 runs (75 to 76 atoms): 30 to 143 s each on 16 vCPUs (AMD EPYC, Intel Xeon).", "r²SCAN+rVV10 relaxation in our DFT code, 18 runs (76 atoms): 75 to 455 s each on 16 vCPUs (AMD EPYC, Intel Xeon).", "HSE06 single point in our DFT code (75 atoms): 15 s on one H200.", "HSE06 relaxation in our DFT code, 9 runs (76 atoms): 150 to 531 s each on 16 vCPUs (AMD EPYC, AMD EPYC 9755, Intel Xeon).", "HSE06 relaxation in our DFT code, 11 runs (76 atoms): 14 to 25 s each on one H200.", "HSE06 search for a lower electronic state in our DFT code, 5 runs (76 atoms): 414 to 1,532 s each on 32 vCPUs (AMD EPYC, Intel Xeon).", "r²SCAN+rVV10 search for a lower electronic state in our DFT code, 6 runs (76 atoms): 178 to 570 s each on 16 vCPUs (AMD EPYC, Intel Xeon).", "screened hybrid single point in our DFT code (75 atoms): 23 s on one H200.", "screened hybrid single point with a search for a lower electronic state in our DFT code, 2 runs (76 atoms): 872 to 2,214 s each on 32 vCPUs (AMD EPYC).", "rev-vdW-DF2 single point in our DFT code (75 atoms): 21 s on 16 vCPUs (AMD EPYC).", "rev-vdW-DF2 relaxation with a search for a lower electronic state in our DFT code, 5 runs (76 atoms): 51 to 139 s each on 16 vCPUs (AMD EPYC, AMD EPYC 9755, Intel Xeon).", "r²SCAN+rVV10 spin–orbit single point in our DFT code (75 atoms): 12 s on one H100.", "r²SCAN+rVV10 spin–orbit single point with a search for a lower electronic state in our DFT code, 2 runs (76 atoms): 376 to 735 s each on 32 vCPUs (Intel Xeon).", "HSE06 search for a lower electronic state in our DFT code, 2 runs (76 atoms): 27 to 31 s each on one H200.", "screened hybrid single point with a search for a lower electronic state in our DFT code, 2 runs (76 atoms): 38 to 80 s each on one H200.", "r²SCAN+rVV10 spin–orbit single point with a search for a lower electronic state in our DFT code, 2 runs (76 atoms): 17 to 26 s each on one H200.", "screened hybrid single point with a search for a lower electronic state in our DFT code (76 atoms): 49 s on one H100.", "r²SCAN+rVV10 spin–orbit single point with a search for a lower electronic state in our DFT code (76 atoms): 27 s on one H100."]}